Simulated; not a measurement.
{"formula": "MnFe3", "space_group": "P6_3/mmc", "property": "vacancy", "of": {"defect": "Mn vacancy", "site": ["Mn", "2c", "1/3", "2/3", 0.25], "charge": 0}, "method": {"name": "r²SCAN supercell, relaxed in a fixed cell", "program": "dft", "known_error": "In 25 pure metals the vacancy's energy was 0.3 eV from the measured one on average and up to 1.1 eV off; no alloy or metallic compound was checked, and of magnetic compounds only two oxides, whose O vacancies were 0.3 and 0.9 eV too high."}, "notes": ["It is in a ferrimagnetic supercell of 64 atoms that repeats every 9.8 Å.", "An element's sites are numbered in the order in which the structure lists them.", "The remaining notes are on the crystal's structure and ground state.", "r²SCAN puts the magnetic metals Cr, Fe and Co too low in energy beside many of their compounds, so one that has been made can seem unstable, most of all where that element is among its competing phases.", "r²SCAN can give a metal moments that are too large, or that the real one lacks, and can choose the wrong order."], "caution": "Some of these results are doubtful; see the notes after them.", "values": {"formation_energy_with_its_atom_put_in_its_element_eV": 1.72, "the_same_with_no_atom_moved_eV": 1.86, "element_as": "antiferromagnetic δ-Mn (space group Im-3m, lower in r²SCAN than its usual form)", "change_of_net_moment_muB": 6.7}, "structure": {"cell": {"a": 5.142, "c": 8.363}, "sites": [["Mn", "2a", 0, 0, 0], ["Mn", "2c", "1/3", "2/3", 0.25], ["Fe", "6g", 0.5, 0, 0], ["Fe", "6h", 0.8242, 0.6484, 0.25]], "relaxed_in": "r²SCAN", "starting_structure": "a calculated one from the Alexandria database"}, "ground_state": {"method": "r²SCAN", "program": "dft", "energy_above_hull_meV_per_atom": 127, "magnetic_order": "ferrimagnetic"}, "notes_on_the_results": {"notes": ["Of the sites that DFT relaxed, the cheapest is Mn2.", "Relaxing moves the nearest atoms: 12 Fe by 0.05 Å inwards on average.", "A learned potential (PET-OMat) gave DFT its first guesses, and found no other low minimum by pushing the atoms around this vacancy. Also relaxed: Mn1, 0.23 eV higher (its largest move is Fe's 0.06 Å). That comparison is only on the relaxation's coarser k-points.", "The crystal lies above a mixture that has elemental Mn, so Mn's chemical potential in it may be above the element's, which would raise the energy by as much.", "The remaining notes are on the crystal's structure and ground state.", "Another structure of this formula, one from the Materials Project in space group P4/mmm, lies 48 meV per atom below the crystal."]}, "run_times": {"this_property": ["The learned potential PET-OMat, relaxations of a supercell with a vacancy (63 atoms, 2 defect positions): 36 s on 16 vCPUs (AMD EPYC).", "r²SCAN relaxation in a fixed cell, 3 runs (3×3×3 k-mesh, spin-polarised): from 1.8 min (64 atoms, 4 steps) to 4.0 min (63 atoms, 5 steps) on 16 vCPUs (Intel Xeon), summing to 8.1 min.", "r²SCAN single point, 4 runs (spin-polarised): from 38 s (63 atoms, 3×3×3 k-mesh) to 4.3 min (63 atoms, 6×6×6 k-mesh) on 16 vCPUs, summing to 7.3 min.", "r²SCAN single point (16 atoms, 108 k-points, spin-polarised): 24 s on 4 vCPUs (Intel Xeon).", "Together these used 4.3 vCPU-hours.", "Its runs, timed or not, include those on the perfect crystal, but not any shared ones behind its element's energy."]}}